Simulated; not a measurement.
{"formula": "Y5Pd4Zn", "space_group": "P4/mmm", "property": "plasma frequency and Fermi velocity", "method": {"name": "r²SCAN", "program": "The DFT code and BoltzTraP2 26.3.1", "known_error": "In our tests on 28 metals, its plasma frequencies missed the measured ones by 13% in the median and were mostly too high, most of all in the magnets Fe and FeSn, at 1.7 and 2.6 times the measured."}, "notes": ["BoltzTraP2 interpolated the bands from 112 irreducible k-points. The sums over the Fermi surface are at 300 K, without spin–orbit coupling. The plasma frequency is Drude's, unscreened. All electrons are taken to have one mean free path λ, which isn't calculated. Correlations that make electrons heavier are left out."], "values": {"plasma_frequency_eV": 4.77, "rms_fermi_velocity_1e5_m_per_s": 5.58, "resistivity_times_mean_free_path_1e-16_ohm_m2": 12.6, "lowest_plasma_frequency_eV": 4.48, "highest_plasma_frequency_eV": 4.9, "resistivity_times_mean_free_path_along_best_axis_1e-16_ohm_m2": 11.8, "resistivity_times_mean_free_path_along_worst_axis_1e-16_ohm_m2": 14.6}, "structure": {"cell": {"a": 3.513, "c": 17.545}, "sites": [["Y", "1a", 0, 0, 0], ["Y", "2g", 0, 0, 0.1989], ["Y", "2g", 0, 0, 0.3969], ["Pd", "2h", 0.5, 0.5, 0.0998], ["Pd", "2h", 0.5, 0.5, 0.2999], ["Zn", "1d", 0.5, 0.5, 0.5]], "relaxed_in": "r²SCAN", "starting_structure": "a calculated one from the Alexandria database"}, "ground_state": {"method": "r²SCAN", "program": "dft", "energy_above_hull_meV_per_atom": 28, "magnetic_order": "none"}, "notes_on_the_results": {"notes": ["The plasma frequency is 4.90 eV in the ab plane and 4.48 along c, with a root mean square of 4.77. On their own k-mesh, these sums have 0.60 states per eV and atom at the Fermi level.", "The resistivity times λ is 11.8 × 10⁻¹⁶ Ω m² in the ab plane and 14.6 along c, with a harmonic mean of 12.6."]}, "run_times": {"this_property": ["r²SCAN single point with band energies (10 atoms, 256 k-points, bands at 56 k-points): 21 s on 4 vCPUs (AMD EPYC).", "r²SCAN single point with band energies, 2 runs (10 atoms, 256 k-points): 9 s (bands at 112 k-points) and 19 s (bands at 320 k-points) on 16 vCPUs (AMD EPYC).", "BoltzTraP2, band interpolation and Boltzmann transport, 2 runs (10 atoms, 9 bands): 8 s (112 irreducible k-points) and 9 s (56 irreducible k-points) on 4 vCPUs (AMD EPYC).", "Together these used 10 vCPU-minutes."]}}